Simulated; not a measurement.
{"formula": "Co2Sn3Se3", "space_group": "R-3", "property": "orbital make-up of the electronic states", "method": {"name": "r²SCAN, with Löwdin's projections of the states", "program": "our DFT code", "known_error": "In our tests on 61 crystals, our DFT code and VASP agreed within 0.05 eV on a centre and 1 point on a share nine times in ten, but another choice of orbitals often changes a share by 10 to 60% of itself, and typically moves a centre by 0.1 eV, or by 0.3 for an early metal's d and 0.7 for a metal's p."}, "notes": ["Our DFT code projects the states on free atoms' orbitals, made orthogonal by Löwdin's method, and our own script averages over energy, so counts and shares are approximate.", "A shell's centre is the mean energy of the middle 80% of its filled states, over all its element's atoms, and its marks are the means around their 10% and 90% points. Its count includes its share of the bonds, so a formally empty shell has one too.", "Energies are from the valence-band top, and states are counted down to −12 eV, or −17 for Sn 5s, Sn 5p and Se 4p. A shell may have gaps between its marks, so its centre is a mean and needn't be a level. Weight in a distant band can pull a mark far out, and the centre too.", "The shares of the highest filled and the lowest empty state are means over any states that are degenerate with them. Those within 0.3 eV can differ, since a flatter band nearby can outweigh that state.", "The rest of the states lies in shells that aren't named, such as most elements' outer s, or in no orbital, as between the atoms. Most metals' empty p shells aren't projected on, so their neighbours' counts and shares take in part of that weight.", "These states are calculated without spin–orbit coupling, which would split Se 4p and Sn 5p."], "values": {"filled_shells": {"Co 3d": {"electrons_per_atom": 8.0, "centre_eV": -1.56, "lower_mark_eV": -3.5, "upper_mark_eV": -0.7}, "Sn 5s": {"electrons_per_atom": 1.6, "centre_eV": -7.05, "lower_mark_eV": -9.6, "upper_mark_eV": -2.9}, "Sn 5p": {"electrons_per_atom": 2.3, "centre_eV": null, "lower_mark_eV": null, "upper_mark_eV": -0.9}, "Se 4p": {"electrons_per_atom": 4.4, "centre_eV": -3.74, "lower_mark_eV": -6.6, "upper_mark_eV": -1.3}}, "shares_within_0.3_eV_of_the_valence_band_top_percent": {"Se 4p": 33, "Co 3d": 31, "Sn 5p": 27, "Sn 5s": 2, "the rest": 7}, "shares_within_0.3_eV_of_the_conduction_band_bottom_percent": {"Co 3d": 51, "Sn 5p": 18, "Se 4p": 14, "Sn 5s": 10, "the rest": 8}, "shares_of_the_highest_filled_state_percent": {"Se 4p": 41, "Sn 5p": 27, "Co 3d": 25, "the rest": 7}, "shares_of_the_lowest_empty_state_percent": {"Co 3d": 57, "Sn 5s": 15, "Sn 5p": 11, "Se 4p": 6, "the rest": 11}}, "structure": {"cell": {"a": 12.355, "c": 15.078}, "sites": [["Co", "6c", 0, 0, 0.243], ["Co", "18f", 0.0005, 0.4973, 0.7583], ["Sn", "18f", 0.0044, 0.838, 0.3396], ["Sn", "18f", 0.057, 0.2705, 0.9429], ["Se", "18f", 0.0116, 0.8372, 0.834], ["Se", "18f", 0.0553, 0.4496, 0.1043]], "relaxed_in": "r²SCAN", "starting_structure": "a calculated one from the Materials Project"}, "ground_state": {"method": "r²SCAN", "program": "our DFT code", "energy_above_hull_meV_per_atom": 0, "magnetic_order": "none"}, "notes_on_the_results": {"notes": ["Part of Sn 5p lies far down, among the s bands, which pull its lower mark down to −10.1 eV, and can pull its centre too, which comes out at −3.49 eV, so neither is given as a value.", "The remaining notes are on the crystal's structure and ground state.", "At its size, the gap in r²SCAN is typically 20 to 40% too narrow, by our tests, and can be under half the real one."]}, "run_times": {"this_property": ["Our DFT code, r²SCAN single point with density of states (32 atoms, 4×4×4 k-mesh, 7×7×7 k-mesh for the density of states): 2.2 min on 16 vCPUs (AMD EPYC)."]}}